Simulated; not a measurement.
{"formula": "Li4GdBiO6", "space_group": "C2", "property": "band gap", "method": {"name": "HSE06, without phonons or spin–orbit coupling, but for the values that name the coupling", "program": "dft", "known_error": "In our tests on 150 semiconductors to which it gave 1 to 4 eV, HSE06 missed the measured gap by 0.3 eV on average, and was up to about 1 eV too narrow in ionic ones."}, "notes": ["The least direct gap is taken within one spin.", "That is with the moments along c, and is only an estimate, since a magnet's band edges may be other states in the two methods.", "Coordinates of k are in the reciprocal axes of the conventional cell.", "The remaining notes are on the crystal's structure and ground state.", "r²SCAN can choose the wrong magnetic order, or give one to a crystal that really has none."], "caution": "The crystal's structure or ground state is in some doubt; see the notes after the results.", "values": {"band_gap_eV": 3.27, "gap_type": "indirect", "valence_top_at": "zone-boundary point k = (0, 1, 0)", "conduction_bottom_at": "Γ", "least_direct_gap_eV": 3.45, "least_direct_gap_at": "Γ", "band_gap_with_spin_orbit_eV": 3.29}, "structure": {"cell": {"a": 5.507, "b": 9.858, "c": 5.277, "beta": 107.15}, "sites": [["Li", "2a", 0, 0, 0], ["Li", "2a", 0, 0.3081, 0], ["Li", "2a", 0, 0.5912, 0], ["Li", "2b", 0, 0.1298, 0.5], ["Gd", "2b", 0, 0.7888, 0.5], ["Bi", "2b", 0, 0.4563, 0.5], ["O", "4c", 0.2138, 0.3004, 0.7374], ["O", "4c", 0.2415, 0.4579, 0.2546], ["O", "4c", 0.2262, 0.6098, 0.7404]], "relaxed_in": "r²SCAN", "starting_structure": "a calculated one from the Open Quantum Materials Database"}, "ground_state": {"method": "r²SCAN", "program": "dft", "energy_above_hull_meV_per_atom": 56, "band_gap_eV": 2.28, "band_gap_with_spin_orbit_eV": 2.29, "magnetic_order": "ferromagnetic", "kind_of_order_is_decided_in_this_method": false}, "notes_on_the_results": {"notes": ["Both edges belong to the majority spin.", "The gap with spin–orbit coupling is HSE06's, plus the 0.02 eV that the coupling adds to the gap in r²SCAN on this structure.", "The remaining notes are on the crystal's structure and ground state.", "The magnetic order is undecided, since the lowest states are too close to rank with confidence.", "The gap depends on the order: in r²SCAN and on the same k-points, another state, with opposed spins and no net moment, has a gap that is 0.05 eV wider."]}, "run_times": {"this_property": ["HSE06 single point with band energies (12 atoms, 60 k-points, bands at 4 k-points, spin-polarised): 46 s on 16 vCPUs (Intel Xeon)."]}}